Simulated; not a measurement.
{"formula": "TbN", "space_group": "Fm-3m", "property": "the elastic constants, and the bulk, shear and Young's moduli", "method": {"name": "small strains, starting from the crystal as relaxed in LDA", "program": "our DFT code", "run_in": "LDA", "as_run": ["Our DFT code strained the relaxed crystal, in LDA."], "in_general": "The cell is strained slightly along each independent direction, its atoms are relaxed, and the elastic constants are read from the stresses, in the ground state's own method and magnetic order. The moduli are Hill's means for a dense polycrystal at 0 K. They say how a perfect crystal gives at first, and nothing of when it yields or breaks. Our DFT code, VASP or ABINIT gives the forces and stresses, and our own scripts fit the constants to them. Outside our DFT code they also relax the atoms, and they correct VASP's stress for its cutoff.", "caveats": ["Our PAW files hold the 4f electrons of Tb in the core, as those of a trivalent ion, so its 4f moments and levels are left out unless a method treats that shell by name."]}, "notes": ["Our DFT code strained the relaxed crystal, in LDA."], "structure": {"cell": {"a": 4.85}, "sites": [["Tb", "4a", 0, 0, 0], ["N", "4b", 0.5, 0.5, 0.5]], "relaxed_in": "LDA", "starting_structure": "a measured one from the Crystallography Open Database"}, "values": {"bulk_modulus_in_GPa": 185, "shear_modulus_in_GPa": 135, "Young's_modulus_in_GPa": 325}, "notes_on_the_results": {"notes": ["Elastic constants in GPa (atoms relaxed under strains of about 2%): C₁₁ = 394, C₁₂ = 80.1, C₄₄ = 122.", "A polycrystal, by Hill's mean: bulk modulus 185 GPa, shear modulus 135 GPa, Young's modulus 325 GPa, Poisson's ratio 0.21."]}, "run_times": {"this_calculation": ["Our DFT code, LDA relaxation in a fixed cell for the elastic constants, 2 runs (2 atoms, 24×24×24 k-mesh, 1 step): 3 s each on 16 vCPUs (AMD EPYC)."]}}